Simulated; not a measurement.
{"formula": "CsSr2Cl5", "space_group": "Immm", "property": "phonon spectrum", "method": {"name": "harmonic phonons by finite displacements in r²SCAN+rVV10", "program": "The DFT code for the forces and phonopy 4.13 for the interpolation, with our own scripts for the force constants and sums", "known_error": "In our tests of r²SCAN on insulators without moments, the highest optical frequency at Γ, without any longitudinal shift, was typically 1.3% from the measured one (91 crystals) and the entropy at 298 K 1.2% (62), with nine in ten within about 6 and 4%, but one soft polar mode was 30% too low."}, "notes": ["The force constants are from frozen waves at 10 distinct wavevectors, on a superlattice that is at least 14 Å across.", "The LO–TO splitting is from Born charges and ε∞ found by perturbation theory with r²SCAN.", "The optical frequencies at Γ are without the shift of the longitudinal modes.", "The sums over the modes are given whether or not the crystal survives to each temperature, and leave out anharmonicity and thermal expansion.", "An instability between the calculated wavevectors could be missed, as could a weak one to a uniform strain.", "The Debye temperature is that of a Debye spectrum with the same mean frequency, and can lie far from the usual one, which rests on the sound waves.", "The dispersion's lines are in the reciprocal axes of the conventional cell, and run from Γ up to the wave that doubles the primitive cell. A point with * is interpolated, which is least sure for the lowest branches, and can make a real mode imaginary. At ζ = 0 the longitudinal modes have their shift for that direction.", "Wavevectors q are in the reciprocal axes of the conventional cell.", "The remaining notes are on the crystal's structure and ground state.", "The gap of a halide in r²SCAN+rVV10 is typically 25 to 35% too narrow, by our tests."], "values": {"has_imaginary_modes": false, "highest_frequency_cm-1": 274, "optical_frequencies_at_gamma_cm-1": [41, 60, 63, 71, 74, 78, 95, 128, 130, 131, 154, 159, 160, 164, 168, 171, 173, 175, 195, 198, 245], "highest_longitudinal_frequency_at_gamma_cm-1": 274, "frequencies_at_zone_boundary_cm-1": {"q = (0, 0, 1)": [33, 35, 40, 41, 56, 66, 79, 81, 83, 85, 100, 116, 131, 155, 159, 164, 168, 171, 176, 176, 188, 201, 221, 264], "q = (0, 1/2, 1/2)": [34, 41, 44, 47, 49, 52, 78, 90, 92, 100, 101, 146, 148, 148, 155, 159, 169, 170, 171, 175, 175, 209, 215, 256], "q = (1/2, 0, 1/2)": [41, 46, 49, 63, 72, 85, 85, 95, 103, 106, 113, 116, 117, 138, 139, 161, 170, 177, 177, 178, 184, 202, 205, 245], "q = (1/2, 1/2, 0)": [47, 48, 56, 63, 68, 71, 73, 99, 101, 111, 112, 133, 144, 152, 153, 167, 168, 169, 173, 182, 184, 184, 188, 244]}, "dispersion_cm-1": {"(ζ, 0, 0)": {"ζ = 0": [0, 0, 0, 44, 60, 63, 71, 74, 85, 95, 128, 130, 131, 154, 159, 160, 168, 171, 173, 175, 195, 198, 227, 245], "ζ = 1/4*": [29, 34, 46, 58, 60, 67, 85, 86, 102, 102, 120, 125, 126, 142, 148, 152, 166, 173, 175, 182, 192, 199, 219, 243], "ζ = 1/2*": [41, 47, 52, 68, 72, 73, 85, 95, 106, 107, 115, 116, 118, 138, 140, 157, 174, 177, 177, 177, 184, 202, 205, 245], "ζ = 3/4*": [42, 44, 47, 50, 64, 74, 77, 82, 96, 102, 104, 114, 129, 144, 153, 155, 165, 174, 174, 177, 200, 201, 208, 256], "ζ = 1": [33, 35, 40, 41, 56, 66, 79, 81, 83, 85, 100, 116, 131, 155, 159, 164, 168, 171, 176, 176, 188, 201, 221, 264]}, "(0, ζ, 0)": {"ζ = 0": [0, 0, 0, 41, 63, 64, 71, 78, 80, 95, 130, 131, 132, 154, 159, 160, 164, 168, 173, 175, 195, 198, 229, 245], "ζ = 1/4*": [18, 24, 40, 44, 59, 63, 67, 78, 78, 106, 120, 136, 147, 149, 156, 157, 166, 169, 171, 174, 188, 201, 228, 247], "ζ = 1/2*": [33, 42, 44, 49, 52, 55, 72, 78, 98, 101, 110, 143, 148, 148, 155, 156, 168, 170, 171, 171, 184, 202, 224, 253], "ζ = 3/4*": [34, 38, 44, 47, 58, 67, 75, 76, 78, 95, 109, 129, 137, 151, 156, 165, 165, 168, 170, 174, 195, 205, 215, 260], "ζ = 1": [33, 35, 40, 41, 56, 66, 79, 81, 83, 85, 100, 116, 131, 155, 159, 164, 168, 171, 176, 176, 188, 201, 221, 264]}, "(0, 0, ζ)": {"ζ = 0": [0, 0, 0, 41, 60, 70, 71, 74, 78, 95, 128, 130, 131, 154, 159, 164, 168, 171, 173, 175, 178, 195, 212, 274], "ζ = 1/4*": [10, 11, 21, 40, 58, 69, 70, 75, 78, 96, 126, 127, 130, 154, 159, 164, 168, 171, 174, 175, 180, 196, 213, 273], "ζ = 1/2*": [20, 22, 39, 40, 54, 66, 69, 77, 79, 97, 115, 123, 131, 154, 159, 164, 168, 171, 175, 175, 184, 198, 216, 269], "ζ = 3/4*": [28, 32, 37, 48, 55, 67, 69, 79, 80, 99, 101, 118, 131, 155, 159, 164, 168, 171, 176, 176, 187, 200, 219, 265], "ζ = 1": [33, 35, 40, 41, 56, 66, 79, 81, 83, 85, 100, 116, 131, 155, 159, 164, 168, 171, 176, 176, 188, 201, 221, 264]}}, "density_of_states": {"bin_width_cm-1": 20, "percent_of_modes": [0, 3, 14, 11, 9, 9, 6, 12, 18, 8, 5, 0, 4, 0]}, "mean_frequency_cm-1": 127, "mean_frequency_by_element_cm-1": {"Cs": 49, "Sr": 121, "Cl": 145}, "debye_temperature_of_the_mean_frequency_K": 243, "widest_gap_cm-1": 14, "branch_groups": [{"branches": 23, "range_cm-1": [0, 229], "kinetic_energy_percent": {"Cl": 62, "Sr": 25, "Cs": 13}}, {"branches": 1, "range_cm-1": [243, 274], "kinetic_energy_percent": {"Cl": 85, "Sr": 15}}], "zero_point_energy_meV_per_atom": 23.6, "vibrational_free_energy_meV_per_atom": {"50 K": 22, "100 K": 16, "200 K": -9, "298 K": -47, "600 K": -204, "1000 K": -473}, "vibrational_entropy_J_per_K_mol_atoms": {"50 K": 6.6, "100 K": 16.9, "200 K": 31.5, "298 K": 40.9, "600 K": 58.0, "1000 K": 70.7}, "isochoric_heat_capacity_J_per_K_mol_atoms": {"50 K": 10.6, "100 K": 18.6, "200 K": 23.0, "298 K": 24.0, "600 K": 24.7, "1000 K": 24.9}, "isochoric_specific_heat_at_298_K_J_per_g_K": 0.396, "mean_on_site_force_constant_N_per_m": {"Cs": 21, "Sr": 90, "Cl": 50}, "rms_displacement_along_one_axis_at_298_K_Å": {"Cs": 0.166, "Sr": 0.117, "Cl": 0.141}, "rms_displacement_along_one_axis_at_0_K_Å": {"Cs": 0.053, "Sr": 0.046, "Cl": 0.063}, "rms_displacement_by_axis_at_298_K_Å": {"Cs": {"a": 0.176, "b": 0.163, "c": 0.158}, "Sr": {"a": 0.122, "b": 0.114, "c": 0.116}, "Cl": {"a": 0.153, "b": 0.138, "c": 0.132}}}, "structure": {"cell": {"a": 4.407, "b": 7.285, "c": 15.278}, "sites": [["Cs", "2a", 0, 0, 0], ["Sr", "4j", 0.5, 0, 0.3152], ["Cl", "2d", 0.5, 0, 0.5], ["Cl", "8l", 0, 0.2617, 0.3431]], "relaxed_in": "r²SCAN+rVV10", "starting_structure": "a calculated one from the Alexandria database"}, "ground_state": {"method": "r²SCAN+rVV10", "program": "dft", "energy_above_hull_meV_per_atom": 28, "magnetic_order": "none"}, "notes_on_the_results": {"notes": ["The zone's boundary is listed only where a wave doubles the cell. The softest mode there has 97% of its kinetic energy on Cs, and moves the atoms mostly along a. Cs moves furthest.", "The remaining notes are on the crystal's structure and ground state.", "The crystal lies 28 meV per atom above another structure of this formula, one built by analogy with a form of TlSr₂Cl₅, in space group P2_1/c."]}, "run_times": {"this_property": ["r²SCAN+rVV10 single point, 11 runs (8 atoms, 72 k-points): 14 to 34 s each on 4 vCPUs (Intel Xeon), summing to 4.2 min.", "r²SCAN+rVV10 single point, 61 runs: from 10 s (16 atoms, 36 k-points) to 69 s (48 atoms, 12 k-points) on 16 vCPUs, summing to 27 min.", "r²SCAN DFPT permittivity and Born charges with their ground state (8 atoms, 48 k-points, further k-points of its own for the field's response): 11 s on 16 vCPUs (AMD EPYC).", "phonopy, phonon spectrum and thermal properties from given force constants (8 atoms): 3 s on 4 vCPUs (AMD EPYC).", "phonopy, phonon density of states from given force constants (8 atoms): 3 s on 4 vCPUs (AMD EPYC).", "phonopy, phonon dispersion from given force constants (8 atoms): 3 s on 4 vCPUs (AMD EPYC).", "Together these used 7.5 vCPU-hours."]}}